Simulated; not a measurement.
{"conductor": "Mo (bcc)", "boundary": "Σ65 (970)[001] symmetric tilt boundary", "disorientation_deg": 14.2, "series": ["The resistance of grain boundaries in Mo (bcc): symmetric tilt about [001]", "The resistance of the Σ65 (970)[001] symmetric tilt boundary in cubic conductors"], "method": "Landauer transmission at zero bias between two semi-infinite perfect crystals, from plane-wave PAW DFT in our DFT code, in r²SCAN, PBEsol and LAK (the meta-GGA of Lebeda, Aschebrock and Kümmel), all on one structure. The junction's potential comes from a slab of 183 atoms, with about 15 Å or more of each crystal, k-points that span 38 Å or more, a Gaussian smearing of 0.1 eV and no search for lower electronic states. Each crystal's potential comes from a bulk run of its own. The plane waves fade out smoothly around 450 eV in r²SCAN, 300 eV in PBEsol and 570 eV in LAK. The conductance per area, G, is averaged over the electrons' energies at 300 K, with the atoms at rest, and is summed over 1,038 inequivalent k-points in r²SCAN, which the program refined. With G₁ and G₂ the perfect crystals' ballistic conductances, the specific resistance is 1/G − (1/G₁ + 1/G₂)/2, a formula that takes the arriving electrons' directions to be randomised. 1 fΩ m² is 10⁻¹⁵ Ω m². In r²SCAN, PBEsol and LAK we left out the program's second self-consistent run, at 300 K and on refined k-points.", "structure_found_by": "The clean boundary is flat, ordered and at 0 K. 1,068 trials on interatomic potentials, ranked by the learned potential PET-MAD, proposed its forms. r²SCAN relaxed the best in a periodic bicrystal, whose boundaries are about 15 Å apart, and this is the lowest that ended soundly, or the simplest that ties with it. It was then set between two perfect crystals at r²SCAN's lattice, which were held at the offset of that bicrystal's grains, and r²SCAN relaxed the 21 Å between them again, in a slab with about 7 Å or more of each.", "tests": "On 15 ordered grain boundaries in 11 conductors, 25 Å of each crystal in the slab changed the resistance by at most 0.5%. Relaxing a region about 10 Å thicker around each of those boundaries changed its resistance by at most 2%. As a second code, SIESTA with TBtrans repeated 200 of our smaller ordered boundaries in PBEsol, on the same structures and by the same formula. Of those, 95 had a guest, and 183 were drawn at random. It gave no result on 2 more. Our DFT code's whole resistance differed from SIESTA's by a median 1.3%, and by at most 20%.", "lab_check": "This method missed its lab check. As a share of what measured polycrystals show for each boundary crossed, which is itself uncertain by up to twofold, the median resistance of clean coincidence boundaries was about 90% in Al, 20% in Cu and 20% in Ni. Against less certain measurements it was about 50% in Au and 80% in Mo. Aluminium's coherent twin resisted 9 times as much as in its one measurement, in each of two programs. Earlier studies by this method missed too, as real boundaries in bulk metals resisted more than the calculated ones.", "results": {"r²SCAN": {"specific_resistance_fOhm_m2": 0.559, "conductance_per_fOhm_m2": 0.7096, "perfect_crystal's_ballistic_conductance_per_fOhm_m2": 1.18, "percent_of_channels_reflected": 39.7, "program's_estimate_of_the_k_sum's_error_in_the_conductance_percent": 0.9}, "PBEsol": {"specific_resistance_fOhm_m2": 0.53, "conductance_per_fOhm_m2": 0.7388, "perfect_crystal's_ballistic_conductance_per_fOhm_m2": 1.21, "percent_of_channels_reflected": 39.2, "program's_estimate_of_the_k_sum's_error_in_the_conductance_percent": 0.9}, "LAK": {"specific_resistance_fOhm_m2": 0.602, "conductance_per_fOhm_m2": 0.6738, "perfect_crystal's_ballistic_conductance_per_fOhm_m2": 1.13, "percent_of_channels_reflected": 40.6, "program's_estimate_of_the_k_sum's_error_in_the_conductance_percent": 0.9}}, "range_across_methods_as_percent_of_their_mean": 12.9, "resistivity_that_one_such_boundary_across_a_line_every_10_nm_would_add_uOhm_cm": {"r²SCAN": 5.59, "PBEsol": 5.3, "LAK": 6.02}, "copper_calculated_likewise": {"boundary": "Σ5 (210)[001] symmetric tilt boundary", "specific_resistance_fOhm_m2": {"r²SCAN": 0.142, "PBEsol": 0.14, "LAK": 0.146}, "this_boundary's_over_that": {"r²SCAN": 3.9, "PBEsol": 3.8, "LAK": 4.1}}, "the_boundary": {"about": "In r²SCAN, for the clean boundary in the periodic bicrystal. A bond joins atoms within 3.8 Å. An atom is disturbed if its neighbours lie, as a root mean square, over a tenth of the shortest bond from their places in either grain.", "lattice_constants_A": [3.151, 3.151, 3.151], "energy_J_m2": 1.53, "excess_volume_A3_per_A2": 0.15, "repeat's_area_A2": 56.6, "the_boundary's_plane_is": "no mirror or glide plane", "disturbed_atoms_per_nm2": 30.0, "net_bonds_missing_per_nm2": 0.0, "shortest_distances_A": {"bicrystal": {"Mo–Mo": 2.44}, "bulk": {"Mo–Mo": 2.73}}}, "its_electrons": {"method": "r²SCAN", "percent_reflected_at_0.15_eV_below_the_Fermi_level_at_it_and_0.15_eV_above": [39, 40, 40], "least_and_most_Bader_charge_e": {"between_the_crystals": {"Mo": [-0.06, 0.08]}, "in_the_lower_crystal": {"Mo": 0.01}}}, "structure": {"repeat_in_the_plane_A": [[3.1508, 0.0, 0.0], [1.5754, 17.9622, 0.0]], "lower_crystal": {"fills_the_heights_below_A": 4.252, "vectors_A": [[3.1508, 0.0, 0.0], [1.5754, 17.9622, 0.0], [1.5754, 2.2107, 0.2763]], "atoms_A": [["Mo", 1.966, 17.959, 7.43]]}, "atoms_between_A": [["Mo", 1.974, 11.603, 4.391], ["Mo", 3.554, 13.812, 4.666], ["Mo", 1.981, 16.025, 4.945], ["Mo", 1.973, 0.276, 5.221], ["Mo", 0.384, 2.485, 5.5], ["Mo", 1.949, 4.692, 5.773], ["Mo", 3.523, 6.903, 6.048], ["Mo", 1.96, 9.12, 6.33], ["Mo", 3.553, 11.326, 6.605], ["Mo", 1.998, 13.531, 6.88], ["Mo", 3.575, 15.743, 7.152], ["Mo", 0.409, 0.006, 7.431], ["Mo", 1.955, 2.211, 7.72], ["Mo", 3.501, 4.404, 7.987], ["Mo", 1.92, 6.618, 8.255], ["Mo", 3.518, 8.851, 8.525], ["Mo", 1.991, 11.06, 8.836], ["Mo", 3.605, 13.239, 9.099], ["Mo", 2.044, 15.452, 9.348], ["Mo", 3.583, 17.698, 9.614], ["Mo", 0.357, 1.95, 9.957], ["Mo", 1.881, 4.117, 10.223], ["Mo", 3.43, 6.316, 10.438], ["Mo", 1.902, 8.587, 10.69], ["Mo", 3.605, 10.803, 11.09], ["Mo", 2.102, 12.958, 11.359], ["Mo", 3.708, 15.149, 11.528], ["Mo", 2.08, 17.428, 11.734], ["Mo", 1.867, 1.709, 12.254], ["Mo", 3.347, 3.843, 12.513], ["Mo", 1.74, 6.048, 12.627], ["Mo", 3.369, 8.301, 12.762], ["Mo", 2.171, 10.598, 13.477], ["Mo", 3.836, 12.741, 13.667], ["Mo", 2.277, 14.952, 13.727], ["Mo", 3.8, 17.195, 13.787], ["Mo", 1.57, 8.196, 14.824], ["Mo", 3.148, 5.946, 14.827], ["Mo", 1.572, 3.736, 14.83], ["Mo", 3.141, 1.578, 14.838], ["Mo", 2.51, 17.198, 15.861], ["Mo", 4.033, 14.955, 15.926], ["Mo", 2.474, 12.743, 15.989], ["Mo", 0.99, 10.605, 16.188], ["Mo", 2.928, 8.311, 16.887], ["Mo", 1.406, 6.056, 17.028], ["Mo", 2.95, 3.851, 17.145], ["Mo", 1.282, 1.715, 17.408], ["Mo", 4.227, 17.437, 17.913], ["Mo", 2.599, 15.159, 18.124], ["Mo", 4.206, 12.967, 18.298], ["Mo", 2.701, 10.812, 18.566], ["Mo", 1.248, 8.595, 18.962], ["Mo", 2.869, 6.326, 19.214], ["Mo", 1.268, 4.126, 19.435], ["Mo", 2.793, 1.957, 19.698], ["Mo", 2.722, 17.707, 20.037], ["Mo", 4.262, 15.46, 20.305], ["Mo", 2.699, 13.249, 20.554], ["Mo", 1.162, 11.067, 20.82], ["Mo", 2.783, 8.86, 21.126], ["Mo", 1.23, 6.628, 21.401], ["Mo", 2.8, 4.412, 21.665], ["Mo", 1.195, 2.22, 21.935], ["Mo", 2.744, 0.013, 22.222], ["Mo", 2.729, 15.751, 22.501], ["Mo", 1.156, 13.537, 22.778], ["Mo", 2.751, 11.338, 23.045], ["Mo", 1.193, 9.128, 23.328], ["Mo", 2.78, 6.91, 23.604], ["Mo", 1.202, 4.7, 23.883], ["Mo", 2.768, 2.491, 24.153], ["Mo", 1.178, 0.284, 24.432], ["Mo", 4.322, 16.032, 24.709], ["Mo", 2.75, 13.82, 24.99]], "upper_crystal": {"fills_the_heights_above_A": 25.125, "vectors_A": [[-3.1508, 0.0, 0.0], [-1.5754, -17.9622, 0.0], [-1.5754, -2.2107, 0.2763]], "atoms_A": [["Mo", 2.76, 0.003, 22.224]]}}, "run_times": ["r²SCAN relaxation between two leads, in our DFT code (125 atoms): 804 s on 32 vCPUs (Intel Xeon).", "r²SCAN transmission in our DFT code (183 atoms): 10,867 s on 32 vCPUs (AMD EPYC).", "PBEsol transmission in our DFT code (183 atoms): 15,236 s on 32 vCPUs (AMD EPYC 9755).", "LAK transmission in our DFT code, in which at least one calculation stopped for want of memory (183 atoms): 957 s on 32 vCPUs (Intel Xeon).", "LAK transmission in our DFT code (183 atoms): 720 s on one H100."]}